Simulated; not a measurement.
{"formula": "NaLiMgO2", "space_group": "P3m1", "property": "effective masses", "method": {"name": "r²SCAN without spin–orbit coupling or phonons, as the bare bands' conductivity masses, averaged over each edge's carriers at 300 K", "program": "The DFT code and BoltzTraP2 26.3.1", "known_error": "We have no test on bands as narrow as its holes', whose masses depend strongly on the functional, and whose real carriers often hop as small polarons, while in our tests the electrons' masses of 12 semiconductors were 8% off HSE06's."}, "notes": ["A carrier's mass is the harmonic mean over directions.", "The distance to the next band is the least at one k-point, among the states within 0.1 eV of the edge.", "Values are capped at 50 mₑ. A heavier mass is only rough, and the interpolation's noise can make it far too light.", "The remaining notes are on the crystal's structure and ground state.", "The gap in r²SCAN is typically 20 to 30% too narrow, by our tests."], "values": {"electron_mass_mₑ": 0.42, "electron_masses_by_direction_mₑ": {"in the ab plane": 0.43, "along c": 0.39}, "electron_density_of_states_mass_mₑ": 0.41, "effective_density_of_conduction_states_at_300_K_per_cm3": 6.7e+18, "conduction_bottom_at": "Γ", "distance_to_the_next_conduction_band_eV": 4.66, "hole_mass_mₑ": 3.3, "hole_masses_by_direction_mₑ": {"in the ab plane": 2.2, "along c": "over 50"}, "hole_density_of_states_mass_mₑ": 8.5, "effective_density_of_valence_states_at_300_K_per_cm3": 6.3e+20, "valence_top_at": "Γ", "distance_to_the_next_valence_band_eV": 0.0}, "structure": {"cell": {"a": 3.289, "c": 5.791}, "sites": [["Na", "1a", 0, 0, 0], ["Li", "1b", "1/3", "2/3", 0.2968], ["Mg", "1c", "2/3", "1/3", 0.5958], ["O", "1b", "1/3", "2/3", 0.699], ["O", "1c", "2/3", "1/3", 0.2556]], "relaxed_in": "r²SCAN", "starting_structure": "a calculated one, made by putting other elements into a structure from the Materials Project or the Crystallography Open Database and relaxing it with the learned potential PET-OMat"}, "ground_state": {"method": "r²SCAN", "program": "dft", "energy_above_hull_meV_per_atom": 37, "magnetic_order": "none"}, "notes_on_the_results": {"notes": ["Holes, whose edge lies at Γ: 2.19 mₑ in the ab plane and 270 along c, with a harmonic mean of 3.28. Their density-of-states mass, with all bands and valleys, is 8.54 mₑ. Two bands meet at the edge, to within 5 meV."]}, "run_times": {"this_property": ["r²SCAN single point with band energies, 5 runs (5 atoms, 196 k-points): from 6 s (bands at 76 k-points) to 12 s (bands at 320 k-points) on 4 vCPUs (Intel Xeon), summing to 47 s.", "BoltzTraP2, band interpolation and Boltzmann transport (5 atoms, 3 bands, 268 irreducible k-points): 6 s on 4 vCPUs (AMD EPYC).", "Together these used 3.5 vCPU-minutes."]}}